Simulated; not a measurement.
{"formula": "ZnIn3", "space_group": "P4/mmm", "property": "electric field gradients and quadrupole couplings", "method": {"name": "r²SCAN", "program": "dft", "known_error": "In our tests on 74 crystals, 83 quadrupole couplings of various elements lay typically 10% from the measured ones, and within 25% four times in five, though small ones can be far off."}, "notes": ["The gradients are for atoms at rest. Vzz is the tensor's principal value of largest size. A coupling is the size of eQVzz/h, for the isotope's tabulated quadrupole moment Q (Stone, IAEA, INDC(NDS)-0833, 2021). A site's number counts its element's sites in the structure's order.", "Spin–orbit coupling is left out, which can move the gradients at and beside In. In our tests it moved some heavy elements' by next to nothing, and Bi's in Bi₂Se₃ by over half."], "caution": "Some of these results are doubtful; see the notes after them.", "structure": {"cell": {"a": 3.242, "c": 8.861}, "sites": [["Zn", "1a", 0, 0, 0], ["In", "1b", 0, 0, 0.5], ["In", "2h", 0.5, 0.5, 0.2172]], "relaxed_in": "r²SCAN", "starting_structure": "a calculated one from the Alexandria database"}, "values": {"sites": {"Zn": {"Vzz_1e21_V_per_m2": -0.73, "asymmetry": 0.0, "isotope": "67Zn", "quadrupole_coupling_size_MHz": 2.16, "highest_NQR_line_MHz": 0.647}, "In1": {"Vzz_1e21_V_per_m2": 2.77, "asymmetry": 0.0, "Vzz_axis": "along c", "isotope": "115In", "quadrupole_coupling_size_MHz": 51.8, "highest_NQR_line_MHz": 8.63}, "In2": {"Vzz_1e21_V_per_m2": 0.92, "asymmetry": 0.0, "Vzz_axis": "along c", "isotope": "115In", "quadrupole_coupling_size_MHz": 17.1, "highest_NQR_line_MHz": 2.85}}}, "ground_state": {"method": "r²SCAN", "program": "dft", "energy_above_hull_meV_per_atom": 75, "magnetic_order": "none"}, "notes_on_the_results": {"notes": ["By Löwdin's projections, In1's p orbital along the axis of Vzz holds 0.52 electrons, and the two across it 0.56 each on average; In2's p orbital along the axis of Vzz holds 0.72 electrons, and the two across it 0.69 each on average. These counts move charge from anions to cations, so they compare only between sites with like neighbours, and to about 0.03 electron. In our tests an imbalance of under 0.2 electron followed the gradient poorly.", "At Zn, a coarser mesh of k-points may change the gradient by up to a quarter, or by 0.04 × 10²¹ V/m² where it is small.", "The remaining notes are on the crystal's structure and ground state.", "The crystal's relaxation moved far from the starting structure.", "Another structure of this formula, one from Alexandria in space group R-3m, lies 15 meV per atom below the crystal."]}, "run_times": {"this_property": ["r²SCAN single point with electric field gradients (4 atoms, 10,368 k-points): 25 s on 16 vCPUs (Intel Xeon).", "r²SCAN single point with electric field gradients (4 atoms, 4,332 k-points): 24 s on 4 vCPUs (Intel Xeon).", "r²SCAN single point (4 atoms, 2,250 k-points): 14 s on 4 vCPUs (AMD EPYC).", "Together these used 9.2 vCPU-minutes."]}}